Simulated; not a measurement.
{"formula": "ZnAl10O16", "space_group": "R3m", "property": "refractive index and optical absorption", "method": {"name": "r²SCAN by independent particles, moved to HSE06's gap, without excitons, local fields, phonons or spin–orbit coupling", "program": "dft", "known_error": "In our tests on 54 crystals with direct gaps over 1.2 eV, it missed the refractive index measured below the gap by 3% on average, while Abbe numbers were about a quarter too high, and absorption near the edge was often only half the measured."}, "notes": ["But for a few atoms, the crystal's cell is nearly 2 copies of a smaller one. The smaller cell's bands and phonon branches are folded into this one's zone, so a gap may be direct, or a state or mode lie at Γ, only by that folding.", "The onsets share the error of HSE06's gap. In our tests on 19 crystals other than halides to which it gave over 6 eV, HSE06 missed the measured gap, mostly an edge of absorption, by 0.65 eV on average, and was usually too narrow.", "The remaining notes are on the crystal's structure and ground state.", "The gap in r²SCAN is typically 20 to 30% too narrow, by our tests."], "values": {"refractive_index_at_long_wavelengths": 1.7, "electronic_permittivity": 2.88, "refractive_index_at_589_nm": 1.71, "refractive_index_at_589_nm_by_polarisation": {"across c": 1.71, "along c": 1.7}, "birefringence_at_long_wavelengths": 0.01, "birefringence_at_589_nm": 0.01, "abbe_number": 79, "onset_of_direct_absorption_at_1_per_μm_eV": 6.59, "onset_above_band_gap_eV": 0.18, "onset_of_direct_absorption_at_10_per_μm_eV": 7.85, "direct_absorption_at_589_nm_per_μm": 0, "efficiency_of_an_ideal_solar_cell_0.5_μm_thick_by_direct_absorption_percent": 0.0}, "structure": {"cell": {"a": 5.656, "c": 27.115}, "sites": [["Zn", "3a", 0, 0, 0.0002], ["Al", "3a", 0, 0, 0.1185], ["Al", "3a", 0, 0, 0.3117], ["Al", "3a", 0, 0, 0.5001], ["Al", "3a", 0, 0, 0.6213], ["Al", "9b", 0.1615, 0.8385, 0.8895], ["Al", "9b", 0.1686, 0.8314, 0.3968], ["O", "3a", 0, 0, 0.1874], ["O", "3a", 0, 0, 0.4344], ["O", "3a", 0, 0, 0.6878], ["O", "3a", 0, 0, 0.9273], ["O", "9b", 0.1542, 0.8458, 0.2676], ["O", "9b", 0.165, 0.835, 0.7629], ["O", "9b", 0.166, 0.834, 0.5237], ["O", "9b", 0.1875, 0.8125, 0.0217]], "relaxed_in": "r²SCAN", "starting_structure": "a calculated one from the Materials Project"}, "ground_state": {"method": "r²SCAN", "program": "dft", "energy_above_hull_meV_per_atom": 28, "magnetic_order": "none"}, "notes_on_the_results": {"notes": ["Every transition is moved up by 1.10 eV, which makes the least direct gap 6.48 eV, as in HSE06. The band gap in HSE06 is 6.41 eV, and without phonons nothing is absorbed between the two.", "The transition across r²SCAN's least direct gap, at Γ, is allowed: its Kane energy 2|p|²/m is 1.6 eV, as a mean over polarisations (2.4 across c and 0.00 along c). That is summed over the 2 transitions within about 0.03 eV of the lowest. Another strong transition lies only 0.13 eV higher, and isn't counted.", "Some polarisation reaches 1 per μm at 6.54 eV, and at 6.75 eV all of them do, a spread of 0.21 eV. By axis, it is first reached at 6.54 eV across c and 6.75 eV along c."]}, "run_times": {"this_property": ["HSE06 single point with band energies (27 atoms, 25 k-points, bands at 1 k-point): 49 s on 16 vCPUs (Intel Xeon Platinum 8488C).", "r²SCAN single point with independent-particle optics, 2 runs (27 atoms, 64 k-points): 12 s (1 k-point for the optics, 44 empty bands) and 3.2 min (63 empty bands) on 4 vCPUs (AMD EPYC).", "Together these used 27 vCPU-minutes."]}}